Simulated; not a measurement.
{"formula": "BaCrSi4O10", "space_group": "P4/ncc", "property": "magnetic ordering temperature, exchange couplings and magnons", "method": {"name": "r²SCAN+U (U = 1 eV on Cr) fit to collinear orders' energies, with a classical Monte Carlo", "program": "The DFT code and UppASD 6.0.2", "known_error": "On oxides and fluorides with a U it was mostly too low, and came within a quarter of the measured ordering temperature for 7 of 9 in our first test but only 1 of 11 in a second, where it gave 0.1 to 2 times the measured one, and it was far too high for a ferromagnetic iodide."}, "notes": ["These values belong to the calculated collinear order, which may well not be the real one, and another order would have others.", "The couplings are from the energies of collinear orders, with the relaxed crystal held. 11 runs were made, in cells of up to 128 atoms. The k-meshes have 6 to 18 points.", "The magnons are from linear spin-wave theory without anisotropy.", "The Curie–Weiss temperature is much rougher than an ordering temperature, and can have the wrong sign where couplings compete.", "A coupling's neighbours are the number of such pairs that an atom of its first site has, on average.", "With the same couplings, quantum spins S would have mean-field and Curie–Weiss temperatures (S + 1)/S times as large as these classical ones.", "With a U the couplings and magnons may still be too strong. Classical spins order too low, which can hide that in the temperature.", "The remaining notes are on the crystal's structure and ground state.", "In our tests on oxides, the gap in r²SCAN with a U missed measured ones by 0.5 eV on average, and was about as often too wide as too narrow.", "r²SCAN+U can choose the wrong magnetic order, or give one to a crystal that really has none."], "caution": "The crystal's structure or ground state is in some doubt; see the notes after the results.", "structure": {"origin_choice": 2, "cell": {"a": 7.546, "c": 16.19}, "sites": [["Ba", "4b", 0.75, 0.25, 0], ["Cr", "4c", 0.25, 0.25, 0.0924], ["Si", "16g", 0.0174, 0.0664, 0.3456], ["O", "8f", 0.5285, 0.4715, 0.25], ["O", "16g", 0.0035, 0.2206, 0.8631], ["O", "16g", 0.0235, 0.1139, 0.0903]], "relaxed_in": "r²SCAN+U (U = 1 eV on Cr)", "starting_structure": "a measured one from the Crystallography Open Database"}, "values": {"neel_temperature_K": 0.74, "mean_field_temperature_K": 0.98, "curie_weiss_temperature_K": -1.2, "model_keeps_the_order": true, "magnon_bandwidth_meV": 0.14, "fastest_magnon_speed_km_per_s": 0.079, "mean_spins_with_what_they_induce_μB": {"Cr": 4.0}, "chief_couplings": [{"pair": "Cr–Cr", "distance_Å": 6.12, "neighbours": 4, "spins": "opposed", "J_meV": -0.03}, {"pair": "Cr–Cr", "distance_Å": 7.38, "neighbours": 4, "spins": "opposed", "J_meV": -0.04}, {"pair": "Cr–Cr", "distance_Å": 8.09, "neighbours": 2, "spins": "parallel", "J_meV": -0.01}]}, "ground_state": {"method": "r²SCAN+U", "program": "dft", "energy_above_hull_meV_per_atom": 6, "magnetic_order": "antiferromagnetic", "kind_of_order_is_decided_in_this_method": false}, "notes_on_the_results": {"notes": ["They are fitted to E = −Σ J e·e over pairs of unit vectors, so a positive J favours parallel spins. There are 4 couplings, out to 8.1 Å, which take in those of longer bonds. Of the couplings, 1 is too small to tell from none, and taken as none. The fit misses the energies by 0.00 meV per spin, where those energies span 0.28 meV per spin.", "All of one atom's couplings add up to: Cr +0.25 meV. In such a sum each counts as positive where it favours this order. In the model, parallel spins lie 0.28 meV per spin above this order, with the structure held.", "In the model this order is stable against every small turn, so no spiral, canting or other order lies lower.", "The remaining notes are on the crystal's structure and ground state.", "The magnetic order is undecided, since the lowest states are too close to rank with confidence.", "The gap depends on the order: in r²SCAN+U and on the same k-points, another state, with a net moment of 4.0 μB per formula unit, has a gap that is 0.21 eV narrower."]}, "run_times": {"this_property": ["r²SCAN+U single point, 11 runs (spin-polarised): from 27 s (64 atoms, 18 k-points) to 86 s (128 atoms, 6 k-points) on 16 vCPUs, summing to 10 min.", "UppASD, classical Heisenberg Monte Carlo temperature scan with the model's ground state and spin waves (4 spins and 20 couplings per cell, supercells of some thousands of spins): 36 s on 16 vCPUs (AMD EPYC).", "Together these used 2.8 vCPU-hours."]}}